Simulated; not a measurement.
{"series": "Ions by the loss of Br from SiHClₙBr, in the gas", "what_changes": "the number of Cl ligands, n", "about": "These values are gathered from the members' own records, and the series may have further members that aren't given here. A pair of members is compared in the methods that have both. The methods disagree on it if two put it in opposite orders, each by more than any stated margin, and it's otherwise too close to tell if one is within that margin. Signs are counted likewise. A percentage is null where the mean size is within the margin. Agreement between methods doesn't show that they're right.", "quantities": [{"quantity": "the threshold at 0 K of dissociative attachment, with the electron on what is lost, in eV", "methods_and_checks": ["A threshold is the least energy that an electron has to bring for the parts at rest, with no barrier or resonance calculated, and a negative one means that the step gives out energy. Single points in PySCF, in a triple-zeta basis with diffuse functions (quadruple zeta for CCSD(T)), on ωB97X-D3(BJ) structures, with a shared spin–orbit shift and, unless the value is vertical, zero-point energy. A member may never have been made. Each ion has the lowest form that any start reached. Other isomers weren't searched for, and may lie lower. Thresholds of attachment aren't checked against measurements."], "members": [{"member": "e⁻ + SiHBr → SiH + Br⁻", "ωB97M-V": 0.52, "PBE0-D3(BJ)": 0.49, "r²SCAN-D4": 0.45, "B2GP-PLYP-D3(BJ)": 0.46, "CCSD(T)": 0.43}, {"member": "e⁻ + SiHClBr → SiHCl + Br⁻", "ωB97M-V": -0.76, "PBE0-D3(BJ)": -0.4, "r²SCAN-D4": -0.3, "B2GP-PLYP-D3(BJ)": -0.54, "CCSD(T)": -0.68}, {"member": "e⁻ + SiHCl2Br → SiHCl2 + Br⁻", "ωB97M-V": 0.73, "PBE0-D3(BJ)": 0.63, "r²SCAN-D4": 0.56, "B2GP-PLYP-D3(BJ)": 0.69, "CCSD(T)": 0.7}], "agreement": {"margin": 0.05, "all methods": {"on_each_member's_sign": {"agree": 3, "disagree": 0}, "on_each_pair's_order": {"agree": 3, "disagree": 0}}, "PBE0-D3(BJ) against ωB97M-V": {"on_each_member's_sign": {"agree": 3, "disagree": 0}, "on_each_pair's_order": {"agree": 3, "disagree": 0}, "mean_difference": 0.0767, "mean_absolute_difference_as_percent_of_the_mean_size": 24.4, "mean_absolute_difference_in_changes_between_members_as_percent_of_their_mean_size": 30.9}, "r²SCAN-D4 against ωB97M-V": {"on_each_member's_sign": {"agree": 3, "disagree": 0}, "on_each_pair's_order": {"agree": 3, "disagree": 0}, "mean_difference": 0.0733, "mean_absolute_difference_as_percent_of_the_mean_size": 34.8, "mean_absolute_difference_in_changes_between_members_as_percent_of_their_mean_size": 42.3}, "B2GP-PLYP-D3(BJ) against ωB97M-V": {"on_each_member's_sign": {"agree": 3, "disagree": 0}, "on_each_pair's_order": {"agree": 3, "disagree": 0}, "mean_difference": 0.04, "mean_absolute_difference_as_percent_of_the_mean_size": 15.9, "mean_absolute_difference_in_changes_between_members_as_percent_of_their_mean_size": 18.8}, "CCSD(T) against ωB97M-V": {"on_each_member's_sign": {"agree": 3, "disagree": 0}, "on_each_pair's_order": {"agree": 3, "disagree": 0}, "mean_difference": -0.0133, "mean_absolute_difference_as_percent_of_the_mean_size": 10.0, "mean_absolute_difference_in_changes_between_members_as_percent_of_their_mean_size": 11.4}}}, {"quantity": "the threshold at 0 K of dissociative ionisation, in eV", "methods_and_checks": ["A threshold is the least energy that an electron has to bring for the parts at rest, with no barrier or resonance calculated, and a negative one means that the step gives out energy. Single points in PySCF, in a triple-zeta basis with diffuse functions (quadruple zeta for CCSD(T)), on ωB97X-D3(BJ) structures, with a shared spin–orbit shift and, unless the value is vertical, zero-point energy. A member may never have been made. Each ion has the lowest form that any start reached. Other isomers weren't searched for, and may lie lower. The check that follows covers only the members that are marked as within it. On 16 measured thresholds of dissociative ionisation (of halomethanes, three hydrides and three carbonyls), ωB97M-V is off by a mean of 0.25 eV (2.1%), which passes the limit of 3% that was set beforehand, as do its trends."], "members": [{"member": "e⁻ + SiHBr → SiH⁺ + Br + 2 e⁻", "ωB97M-V": 11.48, "PBE0-D3(BJ)": 11.83, "r²SCAN-D4": 11.98, "B2GP-PLYP-D3(BJ)": 11.56, "CCSD(T)": 11.61}, {"member": "e⁻ + SiHClBr → SiHCl⁺ + Br + 2 e⁻", "ωB97M-V": 11.61, "PBE0-D3(BJ)": 11.86, "r²SCAN-D4": 11.91, "B2GP-PLYP-D3(BJ)": 11.7, "CCSD(T)": 11.75}, {"member": "e⁻ + SiHCl2Br → SiHCl2⁺ + Br + 2 e⁻", "ωB97M-V": 11.64, "PBE0-D3(BJ)": 11.79, "r²SCAN-D4": 11.82, "B2GP-PLYP-D3(BJ)": 11.68, "CCSD(T)": 11.73}], "agreement": {"margin": 0.05, "all methods": {"on_each_member's_sign": {"agree": 3, "disagree": 0}, "on_each_pair's_order": {"agree": 0, "disagree": 2, "too_close_to_tell": 1}}, "PBE0-D3(BJ) against ωB97M-V": {"on_each_member's_sign": {"agree": 3, "disagree": 0}, "on_each_pair's_order": {"agree": 0, "disagree": 0, "too_close_to_tell": 3}, "mean_difference": 0.25, "mean_absolute_difference_as_percent_of_the_mean_size": 2.2, "mean_absolute_difference_in_changes_between_members_as_percent_of_their_mean_size": 125.0}, "r²SCAN-D4 against ωB97M-V": {"on_each_member's_sign": {"agree": 3, "disagree": 0}, "on_each_pair's_order": {"agree": 0, "disagree": 2, "too_close_to_tell": 1}, "mean_difference": 0.327, "mean_absolute_difference_as_percent_of_the_mean_size": 2.8, "mean_absolute_difference_in_changes_between_members_as_percent_of_their_mean_size": 200.0}, "B2GP-PLYP-D3(BJ) against ωB97M-V": {"on_each_member's_sign": {"agree": 3, "disagree": 0}, "on_each_pair's_order": {"agree": 2, "disagree": 0, "too_close_to_tell": 1}, "mean_difference": 0.07, "mean_absolute_difference_as_percent_of_the_mean_size": 0.6, "mean_absolute_difference_in_changes_between_members_as_percent_of_their_mean_size": 31.3}, "CCSD(T) against ωB97M-V": {"on_each_member's_sign": {"agree": 3, "disagree": 0}, "on_each_pair's_order": {"agree": 2, "disagree": 0, "too_close_to_tell": 1}, "mean_difference": 0.12, "mean_absolute_difference_as_percent_of_the_mean_size": 1.0, "mean_absolute_difference_in_changes_between_members_as_percent_of_their_mean_size": 31.3}}}, {"quantity": "the threshold at 0 K of dissociative attachment, with the electron on what remains, in eV", "methods_and_checks": ["A threshold is the least energy that an electron has to bring for the parts at rest, with no barrier or resonance calculated, and a negative one means that the step gives out energy. Single points in PySCF, in a triple-zeta basis with diffuse functions (quadruple zeta for CCSD(T)), on ωB97X-D3(BJ) structures, with a shared spin–orbit shift and, unless the value is vertical, zero-point energy. A member may never have been made. Each ion has the lowest form that any start reached. Other isomers weren't searched for, and may lie lower. Thresholds of attachment aren't checked against measurements."], "members": [{"member": "e⁻ + SiHBr → SiH⁻ + Br", "ωB97M-V": 2.62, "PBE0-D3(BJ)": 2.4, "r²SCAN-D4": 2.32, "B2GP-PLYP-D3(BJ)": 2.55, "CCSD(T)": 2.45}, {"member": "e⁻ + SiHClBr → SiHCl⁻ + Br", "ωB97M-V": 1.43, "PBE0-D3(BJ)": 1.58, "r²SCAN-D4": 1.65, "B2GP-PLYP-D3(BJ)": 1.57, "CCSD(T)": 1.45}, {"member": "e⁻ + SiHCl2Br → SiHCl2⁻ + Br", "ωB97M-V": 1.53, "PBE0-D3(BJ)": 1.67, "r²SCAN-D4": 1.75, "B2GP-PLYP-D3(BJ)": 1.67, "CCSD(T)": 1.62}], "agreement": {"margin": 0.05, "all methods": {"on_each_member's_sign": {"agree": 3, "disagree": 0}, "on_each_pair's_order": {"agree": 3, "disagree": 0}}, "PBE0-D3(BJ) against ωB97M-V": {"on_each_member's_sign": {"agree": 3, "disagree": 0}, "on_each_pair's_order": {"agree": 3, "disagree": 0}, "mean_difference": 0.0233, "mean_absolute_difference_as_percent_of_the_mean_size": 9.1, "mean_absolute_difference_in_changes_between_members_as_percent_of_their_mean_size": 31.1}, "r²SCAN-D4 against ωB97M-V": {"on_each_member's_sign": {"agree": 3, "disagree": 0}, "on_each_pair's_order": {"agree": 3, "disagree": 0}, "mean_difference": 0.0467, "mean_absolute_difference_as_percent_of_the_mean_size": 13.3, "mean_absolute_difference_in_changes_between_members_as_percent_of_their_mean_size": 43.7}, "B2GP-PLYP-D3(BJ) against ωB97M-V": {"on_each_member's_sign": {"agree": 3, "disagree": 0}, "on_each_pair's_order": {"agree": 3, "disagree": 0}, "mean_difference": 0.07, "mean_absolute_difference_as_percent_of_the_mean_size": 6.3, "mean_absolute_difference_in_changes_between_members_as_percent_of_their_mean_size": 17.6}, "CCSD(T) against ωB97M-V": {"on_each_member's_sign": {"agree": 3, "disagree": 0}, "on_each_pair's_order": {"agree": 3, "disagree": 0}, "mean_difference": -0.02, "mean_absolute_difference_as_percent_of_the_mean_size": 5.0, "mean_absolute_difference_in_changes_between_members_as_percent_of_their_mean_size": 21.8}}}]}